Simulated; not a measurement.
{"series": "Responses to fields and strains: GaN with 8 Zn on cation sites and 8 X on cation sites, in a cell of 48 formula units, as a film at +2% strain", "what_changes": "the element X", "about": "These values are gathered from the members' own records, and the series may have further members that aren't given here. A pair of members is compared in the methods that have both. The methods disagree on it if two put it in opposite orders, each by more than any stated margin, and it's otherwise too close to tell if one is within that margin. Signs are counted likewise. A percentage is null where the mean size is within the margin. Agreement between methods doesn't show that they're right.", "quantities": [{"quantity": "the wurtzite phase's static permittivity along c", "methods_and_checks": ["DFT, for one domain at 0 K, from structures that the learned potential PET-MAD proposed. Each functional has its own relaxations. Against measurements, the static permittivity of stress-free cells in r²SCAN+rVV10 had errors of +0 to +1% (2 values) in GaN."], "members": [{"member": "Ti", "r²SCAN+rVV10": 13.95, "r²SCAN": 14.04, "PBEsol": 15.08, "LDA": 14.59}, {"member": "Zr", "r²SCAN+rVV10": 16.46, "r²SCAN": 16.53, "PBEsol": 17.99, "LDA": 17.49}, {"member": "Hf", "r²SCAN+rVV10": 15.09, "r²SCAN": 15.02, "PBEsol": 16.33, "LDA": 15.96}, {"member": "Si", "r²SCAN+rVV10": 11.09, "r²SCAN": 11.18, "PBEsol": 11.86, "LDA": 11.35}], "agreement": {"margin": 0.05, "all methods": {"on_each_member's_sign": {"agree": 4, "disagree": 0}, "on_each_pair's_order": {"agree": 6, "disagree": 0}}, "r²SCAN against r²SCAN+rVV10": {"on_each_member's_sign": {"agree": 4, "disagree": 0}, "on_each_pair's_order": {"agree": 6, "disagree": 0}, "mean_difference": 0.045, "mean_absolute_difference_as_percent_of_the_mean_size": 0.6, "mean_absolute_difference_in_changes_between_members_as_percent_of_their_mean_size": 2.9}, "PBEsol against r²SCAN+rVV10": {"on_each_member's_sign": {"agree": 4, "disagree": 0}, "on_each_pair's_order": {"agree": 6, "disagree": 0}, "mean_difference": 1.17, "mean_absolute_difference_as_percent_of_the_mean_size": 8.3, "mean_absolute_difference_in_changes_between_members_as_percent_of_their_mean_size": 13.9}, "LDA against r²SCAN+rVV10": {"on_each_member's_sign": {"agree": 4, "disagree": 0}, "on_each_pair's_order": {"agree": 6, "disagree": 0}, "mean_difference": 0.7, "mean_absolute_difference_as_percent_of_the_mean_size": 4.9, "mean_absolute_difference_in_changes_between_members_as_percent_of_their_mean_size": 14.7}}}, {"quantity": "the wurtzite phase's e33, in C/m²", "methods_and_checks": ["DFT, for one domain at 0 K, from structures that the learned potential PET-MAD proposed. Each functional has its own relaxations. This quantity wasn't checked against measurements in GaN."], "members": [{"member": "Ti", "r²SCAN+rVV10": 1.41, "r²SCAN": 1.31, "PBEsol": 1.41, "LDA": 1.51}, {"member": "Zr", "r²SCAN+rVV10": 2.26, "r²SCAN": 2.16, "PBEsol": 2.33, "LDA": 2.44}, {"member": "Hf", "r²SCAN+rVV10": 2.24, "r²SCAN": 2.1, "PBEsol": 2.27, "LDA": 2.41}, {"member": "Si", "r²SCAN+rVV10": 1.0, "r²SCAN": 0.94, "PBEsol": 0.99, "LDA": 1.05}], "agreement": {"margin": 0.015, "all methods": {"on_each_member's_sign": {"agree": 4, "disagree": 0}, "on_each_pair's_order": {"agree": 6, "disagree": 0}}, "r²SCAN against r²SCAN+rVV10": {"on_each_member's_sign": {"agree": 4, "disagree": 0}, "on_each_pair's_order": {"agree": 6, "disagree": 0}, "mean_difference": -0.1, "mean_absolute_difference_as_percent_of_the_mean_size": 5.8, "mean_absolute_difference_in_changes_between_members_as_percent_of_their_mean_size": 5.2}, "PBEsol against r²SCAN+rVV10": {"on_each_member's_sign": {"agree": 4, "disagree": 0}, "on_each_pair's_order": {"agree": 6, "disagree": 0}, "mean_difference": 0.0225, "mean_absolute_difference_as_percent_of_the_mean_size": 1.6, "mean_absolute_difference_in_changes_between_members_as_percent_of_their_mean_size": 5.9}, "LDA against r²SCAN+rVV10": {"on_each_member's_sign": {"agree": 4, "disagree": 0}, "on_each_pair's_order": {"agree": 6, "disagree": 0}, "mean_difference": 0.125, "mean_absolute_difference_as_percent_of_the_mean_size": 7.2, "mean_absolute_difference_in_changes_between_members_as_percent_of_their_mean_size": 10.0}}}, {"quantity": "the wurtzite phase's d33 with its plane clamped, in pm/V", "methods_and_checks": ["DFT, for one domain at 0 K, from structures that the learned potential PET-MAD proposed. Each functional has its own relaxations. This quantity wasn't checked against measurements in GaN."], "members": [{"member": "Ti", "r²SCAN+rVV10": 5.08, "r²SCAN": 4.74, "PBEsol": 5.35, "LDA": 5.41}, {"member": "Zr", "r²SCAN+rVV10": 9.61, "r²SCAN": 9.24, "PBEsol": 10.67, "LDA": 10.41}, {"member": "Hf", "r²SCAN+rVV10": 9.63, "r²SCAN": 9.01, "PBEsol": 10.42, "LDA": 10.35}, {"member": "Si", "r²SCAN+rVV10": 2.83, "r²SCAN": 2.67, "PBEsol": 2.93, "LDA": 2.9}], "agreement": {"margin": 0.05, "all methods": {"on_each_member's_sign": {"agree": 4, "disagree": 0}, "on_each_pair's_order": {"agree": 5, "disagree": 0, "too_close_to_tell": 1}}, "r²SCAN against r²SCAN+rVV10": {"on_each_member's_sign": {"agree": 4, "disagree": 0}, "on_each_pair's_order": {"agree": 5, "disagree": 0, "too_close_to_tell": 1}, "mean_difference": -0.373, "mean_absolute_difference_as_percent_of_the_mean_size": 5.5, "mean_absolute_difference_in_changes_between_members_as_percent_of_their_mean_size": 5.7}, "PBEsol against r²SCAN+rVV10": {"on_each_member's_sign": {"agree": 4, "disagree": 0}, "on_each_pair's_order": {"agree": 5, "disagree": 0, "too_close_to_tell": 1}, "mean_difference": 0.555, "mean_absolute_difference_as_percent_of_the_mean_size": 8.2, "mean_absolute_difference_in_changes_between_members_as_percent_of_their_mean_size": 13.6}, "LDA against r²SCAN+rVV10": {"on_each_member's_sign": {"agree": 4, "disagree": 0}, "on_each_pair's_order": {"agree": 5, "disagree": 0, "too_close_to_tell": 1}, "mean_difference": 0.48, "mean_absolute_difference_as_percent_of_the_mean_size": 7.1, "mean_absolute_difference_in_changes_between_members_as_percent_of_their_mean_size": 10.3}}}, {"quantity": "the wurtzite phase's thickness coupling kt², in %", "methods_and_checks": ["DFT, for one domain at 0 K, from structures that the learned potential PET-MAD proposed. Each functional has its own relaxations. This quantity wasn't checked against measurements in GaN."], "members": [{"member": "Ti", "r²SCAN+rVV10": 5.5, "r²SCAN": 4.8, "PBEsol": 5.3, "LDA": 5.9}, {"member": "Zr", "r²SCAN+rVV10": 12.9, "r²SCAN": 12.0, "PBEsol": 13.5, "LDA": 14.1}, {"member": "Hf", "r²SCAN+rVV10": 13.9, "r²SCAN": 12.4, "PBEsol": 14.1, "LDA": 15.0}, {"member": "Si", "r²SCAN+rVV10": 2.8, "r²SCAN": 2.5, "PBEsol": 2.7, "LDA": 2.9}], "agreement": {"margin": 0.15, "all methods": {"on_each_member's_sign": {"agree": 4, "disagree": 0}, "on_each_pair's_order": {"agree": 6, "disagree": 0}}, "r²SCAN against r²SCAN+rVV10": {"on_each_member's_sign": {"agree": 4, "disagree": 0}, "on_each_pair's_order": {"agree": 6, "disagree": 0}, "mean_difference": -0.85, "mean_absolute_difference_as_percent_of_the_mean_size": 9.7, "mean_absolute_difference_in_changes_between_members_as_percent_of_their_mean_size": 9.3}, "PBEsol against r²SCAN+rVV10": {"on_each_member's_sign": {"agree": 4, "disagree": 0}, "on_each_pair's_order": {"agree": 6, "disagree": 0}, "mean_difference": 0.125, "mean_absolute_difference_as_percent_of_the_mean_size": 3.1, "mean_absolute_difference_in_changes_between_members_as_percent_of_their_mean_size": 6.6}, "LDA against r²SCAN+rVV10": {"on_each_member's_sign": {"agree": 4, "disagree": 0}, "on_each_pair's_order": {"agree": 6, "disagree": 0}, "mean_difference": 0.7, "mean_absolute_difference_as_percent_of_the_mean_size": 8.0, "mean_absolute_difference_in_changes_between_members_as_percent_of_their_mean_size": 9.8}}}, {"quantity": "the wurtzite phase's C33, in GPa", "methods_and_checks": ["DFT, for one domain at 0 K, from structures that the learned potential PET-MAD proposed. Each functional has its own relaxations. Against measurements, the stiffness of stress-free cells in r²SCAN+rVV10 had errors of −2 to +5% (5 values) in GaN."], "members": [{"member": "Ti", "r²SCAN+rVV10": 277.0, "r²SCAN": 277.0, "PBEsol": 263.0, "LDA": 279.0}, {"member": "Zr", "r²SCAN+rVV10": 235.0, "r²SCAN": 233.0, "PBEsol": 219.0, "LDA": 234.0}, {"member": "Hf", "r²SCAN+rVV10": 233.0, "r²SCAN": 233.0, "PBEsol": 218.0, "LDA": 233.0}, {"member": "Si", "r²SCAN+rVV10": 355.0, "r²SCAN": 351.0, "PBEsol": 336.0, "LDA": 360.0}], "agreement": {"margin": 1.5, "all methods": {"on_each_member's_sign": {"agree": 4, "disagree": 0}, "on_each_pair's_order": {"agree": 5, "disagree": 0, "too_close_to_tell": 1}}, "r²SCAN against r²SCAN+rVV10": {"on_each_member's_sign": {"agree": 4, "disagree": 0}, "on_each_pair's_order": {"agree": 5, "disagree": 0, "too_close_to_tell": 1}, "mean_difference": -1.5, "mean_absolute_difference_as_percent_of_the_mean_size": 0.5, "mean_absolute_difference_in_changes_between_members_as_percent_of_their_mean_size": 3.4}, "PBEsol against r²SCAN+rVV10": {"on_each_member's_sign": {"agree": 4, "disagree": 0}, "on_each_pair's_order": {"agree": 5, "disagree": 0, "too_close_to_tell": 1}, "mean_difference": -16.0, "mean_absolute_difference_as_percent_of_the_mean_size": 5.8, "mean_absolute_difference_in_changes_between_members_as_percent_of_their_mean_size": 3.9}, "LDA against r²SCAN+rVV10": {"on_each_member's_sign": {"agree": 4, "disagree": 0}, "on_each_pair's_order": {"agree": 5, "disagree": 0, "too_close_to_tell": 1}, "mean_difference": 1.5, "mean_absolute_difference_as_percent_of_the_mean_size": 0.7, "mean_absolute_difference_in_changes_between_members_as_percent_of_their_mean_size": 4.9}}}]}